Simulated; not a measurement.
{"formula": "V4GeAsN2", "space_group": "P-6m2", "property": "magnetic ground state among collinear orders", "method": {"name": "r²SCAN", "program": "dft", "known_error": "On metals of V to Ni other than oxides and halides in our tests, it told rightly whether a magnet has a net moment or is an antiferromagnet in 82 of 96, made strong magnets' net moments 14% too large on average, and gave moments to 13 of 22 that have no magnetic order. Its competing phases and elements may have used any of our builds. Put on one zero, their energies agreed within 0.13 meV per atom in nine of ten, but about one magnetic run in fifty ended in another state."}, "notes": ["The moments are spins alone, and a site's is that within a sphere whose radius is about 0.4 of its atom's shortest bond.", "A label such as V1 counts that element's sites, in the structure's order.", "Moments that are too large can reverse the polarisation's sign, as they do in iron.", "In our tests r²SCAN made most magnetic metals' net moments too large, a few by over half. A weak moment can be several times too large, and even a large one may not be real."], "caution": "Some of these results are doubtful; see the notes after them.", "structure": {"cell": {"a": 3.052, "c": 11.802}, "sites": [["V", "2g", 0, 0, 0.3425], ["V", "2h", "1/3", "2/3", 0.1695], ["Ge", "1a", 0, 0, 0], ["As", "1d", "1/3", "2/3", 0.5], ["N", "2i", "2/3", "1/3", 0.255]], "relaxed_in": "r²SCAN", "starting_structure": "a calculated one from the Open Quantum Materials Database"}, "values": {"magnetic_order": "ferrimagnetic", "kind_of_order_is_decided_in_this_method": true, "net_moment_μB_per_formula_unit": 0.39, "magnetisation_T": 0.047, "site_moments_μB": {"V1": -0.89, "V2": 1.01, "Ge": -0.05, "As": 0.1}, "spin_polarisation_at_fermi_level_percent": -26, "list_of_orders": [{"order": "the ground state's order (spins opposed in all of the V1–V2 pairs at 2.70 Å, none of the V1–V1 pairs at 3.72 Å, none of the V2–V2 pairs at 4.00 Å and all of the V1–V2 pairs at 4.07 Å)", "energy_meV_per_magnetic_atom": 0}, {"order": "spins opposed in all of the V1–V2 pairs at 2.70 Å, all of the V1–V1 pairs at 3.72 Å, none of the V2–V2 pairs at 4.00 Å and all of the V1–V2 pairs at 4.07 Å", "energy_meV_per_magnetic_atom": 19.8}, {"order": "spins opposed in all of the V1–V2 pairs at 2.70 Å, none of the V1–V1 pairs at 3.72 Å, all of the V2–V2 pairs at 4.00 Å and all of the V1–V2 pairs at 4.07 Å", "energy_meV_per_magnetic_atom": 23}]}, "ground_state": {"method": "r²SCAN", "program": "dft", "energy_above_hull_meV_per_atom": 103}, "notes_on_the_results": {"notes": ["By their coarse meshes of k-points, the list's energies can be several meV off.", "The polarisation is averaged over about 0.1 eV, and is negative since it favours the minority spin.", "Spins are opposed in all of the V1–V2 pairs at 2.70 Å and in none of the V1–V1 pairs at 3.05 Å. The pairs that N bridges at over 140° are V–N–V at 4.07 Å (179°), all opposed.", "This is the lowest state found from 17 collinear starts. The list's distances and energies, per V, are from rougher runs with fewer k-points, on the structure relaxed from parallel spins. Some spins of a parallel start turned over by themselves, so there is no relaxed parallel state to compare with. The list leaves out further states, from +34 up."]}}